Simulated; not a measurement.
{"material": "amorphous Ge₃₆Ga₁₃Te₄₀.₈Se₁₀.₂", "family": "chalcogenide glasses", "design": {"Ge": 36, "As": 0, "Sb": 0, "Si": 0, "Ga": 13, "chalcogens": {"Te": 80, "Se": 20}}, "nominal_atomic_percent": {"Ge": 36, "Ga": 13, "Te": 40.8, "Se": 10.2}, "method": "A learned potential (a NEP fitted to r²SCAN-D3) cooled 16 melts of about 400 atoms from 1400 K at 0.5 K/ps in LAMMPS. The melts were cooled under 0.1 GPa, which was then released. The densities and neighbours are the potential's, at 300 K, over the 16 that stayed amorphous. The mean coordination counts an atom's neighbours, which lie within 1.18 times the sum of the covalent radii. The neighbours are counted in the same way. The rest are means over small cells, which the potential quenched faster. r²SCAN-D3 in the DFT code relaxed the atoms without spin, in a cell whose volume the potential had set, and HSE06 was run on the result. A gap lies between a cell's highest filled and lowest empty levels at Γ. The gap without tail states leaves about four orbitals per hundred atoms out of each band. The formation energy is from the elements' crystals, with no correction. The quench is many orders of magnitude faster than any real melt's, and the glass has no hydrogen or pores, so a deposited film may be denser or lighter. This composition may crystallise or unmix when it is really melted. In tests r²SCAN-D3 lowered the potential's resting cells by 20 to 75 meV/atom, so the potential's structures are approximate.", "check_against_measurements": {"summary": "This method's density was compared with 44 bulk chalcogenide glasses. It was 5% low on average and 12% low at worst, and a change between any two was off by 4.4% (root mean square). Between like glasses of one series it did no better than keeping the volume of an atom constant. The error follows the composition, for a reason that is unchecked. Ge–As–Se glasses with at most 25% Ge and at least 60% Se were 6 to 10% too light and GeS₂ 12%, while selenides with 33 to 40% Ge were within 2%, glasses with Ga within about 3%, and tellurides 0 to 5% too light. The number density is the same quantity over the known mean mass, so it has the same errors. No deposited film was compared, and nor was any gap, formation energy or coordination number.", "properties": {"density": {"bar": "met", "least_change_taken_as_resolved": "13%"}, "number density": {"bar": "met", "least_change_taken_as_resolved": "13%"}}}, "density_g_per_cm3": {"mean": 5.177, "standard_error": 0.009}, "atoms_per_nm3": {"mean": 32.703, "standard_error": 0.06}, "mean_coordination": {"mean": 3.186, "standard_error": 0.005}, "formation_energy_ev_per_atom": {"mean": -0.078, "standard_error": 0.003}, "r2scan_gap_ev": {"mean": 0.547, "standard_error": 0.086}, "r2scan_gap_without_tail_states_ev": {"mean": 1.198, "standard_error": 0.046}, "hse06_gap_ev": {"mean": 0.752, "standard_error": 0.108}, "hse06_gap_without_tail_states_ev": {"mean": 1.526, "standard_error": 0.05}, "each_glass_density_g_per_cm3": [5.12, 5.152, 5.139, 5.193, 5.166, 5.173, 5.149, 5.232, 5.236, 5.139, 5.147, 5.194, 5.144, 5.227, 5.217, 5.198], "neighbours": {"Ga": {"Ga": {"number": 0.012, "distance_angstrom": 2.512}, "Ge": {"number": 0.292, "distance_angstrom": 2.504}, "Se": {"number": 1.031, "distance_angstrom": 2.464}, "Te": {"number": 2.668, "distance_angstrom": 2.661}}, "Ge": {"Ga": {"number": 0.105, "distance_angstrom": 2.504}, "Ge": {"number": 1.181, "distance_angstrom": 2.552}, "Se": {"number": 0.364, "distance_angstrom": 2.505}, "Te": {"number": 2.019, "distance_angstrom": 2.746}}, "Se": {"Ga": {"number": 1.314, "distance_angstrom": 2.464}, "Ge": {"number": 1.285, "distance_angstrom": 2.505}, "Te": {"number": 0.002, "distance_angstrom": 2.918}}, "Te": {"Ga": {"number": 0.85, "distance_angstrom": 2.661}, "Ge": {"number": 1.781, "distance_angstrom": 2.746}, "Se": {"number": 0.0, "distance_angstrom": 2.918}, "Te": {"number": 0.012, "distance_angstrom": 3.139}}}, "small_cells": {"asked": 6, "relaxed": 6, "with_hse06": 6, "whose_relaxation_ended_early": 0, "with_crystalline_order": 0}, "run_times": ["a learned potential's quench at 0.5 K/ps in LAMMPS, 4 melts to a run, 4 runs (399 to 400 atoms): 5,098 to 5,208 s each on 4 vCPUs (AMD EPYC).", "a learned potential's quench of 6 small cells in LAMMPS (78 atoms): 213 s on 4 vCPUs (AMD EPYC).", "r²SCAN-D3 relaxation, 6 runs (78 to 79 atoms): 127 to 417 s each on 16 vCPUs (AMD EPYC, Intel Xeon).", "r²SCAN-D3 single point, 6 runs (78 to 79 atoms): 8 to 15 s each on 16 vCPUs (AMD EPYC, Intel Xeon).", "HSE06 single point, 6 runs (78 to 79 atoms): 26 to 72 s each on 16 vCPUs (AMD EPYC, Intel Xeon)."]}